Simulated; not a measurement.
{"formula": "Cs2LiTlF6", "space_group": "Fm-3m", "property": "effective masses", "method": {"name": "r²SCAN without spin–orbit coupling or phonons, as the bare bands' conductivity masses, averaged over each edge's carriers at 300 K", "program": "The DFT code and BoltzTraP2 26.3.1", "known_error": "We have no test on bands as narrow as its holes', whose masses depend strongly on the functional, and whose real carriers often hop as small polarons, while in our tests the electrons' masses of 12 semiconductors were 8% off HSE06's."}, "notes": ["The distance to the next band is the least at one k-point, among the states within 0.1 eV of the edge.", "Spin–orbit coupling on its heavy atoms can change the masses markedly.", "The remaining notes are on the crystal's structure and ground state.", "The gap of a halide in r²SCAN is typically 25 to 35% too narrow, by our tests."], "values": {"electron_mass_mₑ": 0.96, "electron_density_of_states_mass_mₑ": 0.92, "effective_density_of_conduction_states_at_300_K_per_cm3": 2.2e+19, "conduction_bottom_at": "Γ", "distance_to_the_next_conduction_band_eV": 4.68, "hole_mass_mₑ": 5.4, "hole_density_of_states_mass_mₑ": 17, "effective_density_of_valence_states_at_300_K_per_cm3": 1.8e+21, "valence_top_at": "Γ", "distance_to_the_next_valence_band_eV": 0.0}, "structure": {"cell": {"a": 8.766}, "sites": [["Cs", "8c", 0.25, 0.25, 0.25], ["Li", "4a", 0, 0, 0], ["Tl", "4b", 0.5, 0.5, 0.5], ["F", "24e", 0.25, 0, 0]], "relaxed_in": "r²SCAN", "starting_structure": "a calculated one from the Materials Project"}, "ground_state": {"method": "r²SCAN", "program": "dft", "energy_above_hull_meV_per_atom": 19, "magnetic_order": "none"}, "notes_on_the_results": {"notes": ["Two bands meet at the valence top, to within 5 meV."]}, "run_times": {"this_property": ["r²SCAN single point with band energies, 4 runs (10 atoms, 4×4×4 k-mesh): from 5 s (bands at 1 k-point) to 18 s (bands at 111 k-points) on 4 vCPUs (Intel Xeon), summing to 41 s.", "r²SCAN single point with band energies, 2 runs (10 atoms, 4×4×4 k-mesh, bands at 320 k-points): 5 to 14 s each on 16 vCPUs.", "BoltzTraP2, band interpolation and Boltzmann transport (10 atoms, 12 bands, 166 irreducible k-points): 15 s on 4 vCPUs (Intel Xeon).", "Together these used 8.8 vCPU-minutes."]}}